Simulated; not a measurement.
{"formula": "Ba2Zn15Ga2", "space_group": "R-3m", "property": "optical response and colour of a metal", "method": {"name": "r²SCAN", "program": "dft", "known_error": "In our tests on 21 metals, its reflectance near 633 nm missed the measured one by 4 percentage points in the median, but by 19 to 28 in copper, TiN and AuAl₂, and in an earlier test by 38 in VN."}, "notes": ["The spectrum is that of independent particles, without local fields or spin–orbit coupling. The free electrons' damping isn't calculated, but taken as 0.1 eV. The transitions between bands are smeared by 0.1 eV, and their lifetimes, which would smooth peaks and dips, are left out.", "A reflectance is a flat surface's at normal incidence, and the colour is that of its mirror reflection in daylight. They and ε are means over polarisations. The film is free-standing and has that mean ε, and the sunlight is AM1.5G. The sphere is far smaller than the wavelength, and a value for a range is a mean over photon energy.", "The lowest plasmon is taken as the first energy at which ε₁ rises through zero with an ε₂ under 2, or under 5 if that zero is sharp. The strongest peak of energy loss can lie far higher. Over 8 eV ε₁ often grazes zero, so the plasmon can be many eV wide, and another zero could have counted. Its energy hasn't been tested against measurement."], "structure": {"cell": {"a": 9.301, "c": 13.364}, "sites": [["Ba", "6c", 0, 0, 0.339], ["Zn", "9d", 0.5, 0, 0.5], ["Zn", "18f", 0.2885, 0, 0], ["Zn", "18h", 0.1662, 0.8338, 0.4934], ["Ga", "6c", 0, 0, 0.0971]], "relaxed_in": "r²SCAN", "starting_structure": "a calculated one from the Alexandria database"}, "values": {"unscreened_plasma_energy_of_free_electrons_eV": 3.53, "least_unscreened_plasma_energy_over_polarisations_eV": 3.34, "polarisation_of_plasmon_and_onset": "along c", "lowest_plasmon_eV": 11.64, "interband_onset_eV": null, "reflectance_percent": {"450 nm": 75, "550 nm": 72, "633 nm": 73, "650 nm": 72}, "permittivity_at_633_nm": {"ε1": -19, "ε2": 40}, "interband_ε2": {"0.5 eV": 101, "0.75 eV": 83, "1 eV": 66, "1.25 eV": 57, "1.5 eV": 55, "2 eV": 38, "3 eV": 13, "5 eV": 3.4}, "plasmonic_quality_−ε1/ε2_at_633_nm": 0.47, "colour_CIELAB": {"L*": 88, "a*": 1, "b*": -2, "C*": 2}, "sunlight_absorbed_by_an_opaque_piece_percent": 28, "daylight_through_a_10_nm_film_percent": 11, "width_of_hyperbolic_range_eV": 0.0, "absorption_of_a_small_sphere_in_water_um2_per_um3": {"400 to 700 nm": 8.1, "700 to 1350 nm": 2.6}, "mean_interband_ε2_from_800_to_2500_nm": 70}, "ground_state": {"method": "r²SCAN", "program": "dft", "energy_above_hull_meV_per_atom": 93, "magnetic_order": "none"}, "notes_on_the_results": {"notes": ["The free electrons' plasma energy is 3.53 eV (3.3 across c and 3.9 along c). The plasmon is given for light polarised along c, where the crystal conducts best. With the transitions between bands, the lowest plasmon lies at 11.64 eV, where that polarisation's ε₁ rises through zero and ε₂, with the free electrons' part, is 0.65.", "For light polarised along c, the ε₂ of the transitions between bands is already over 1 at 0.3 eV, the lowest energy that is looked at, so no onset is given. A clear window, in which it stays under 1 just above the plasmon, is looked for only where the plasmon lies under 5 eV.", "At 633 nm, depending on the polarisation, it reflects 74% across c and 70% along c, a contrast of 4 points.", "The absorption of a small sphere of it in water has no strong, clear peak between 0.5 and 5 eV, but rises to 103 μm² per μm³ by 5 eV. The sphere's plasmon needs ε₁ near −3.5 and a small ε₂.", "From 0.3 eV, the lowest energy that is looked at, to 1.36 eV, ε₁ is negative for one polarisation and positive for another. But to count as hyperbolic it has to be larger in size than ε₂ in both, and no such range is 0.05 eV wide. Within that stretch it comes nearest at 0.57 eV, where ε is 16 + 97i across c and −17 + 100i along c."]}, "run_times": {"this_property": ["r²SCAN single point with independent-particle optics (19 atoms, 200 k-points, 222 bands, k·p interpolation between the k-points): 8.1 min on 4 vCPUs (Intel Xeon)."]}}